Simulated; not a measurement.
{"formula": "Ba2YCu2F11", "space_group": "P3_2", "property": "relaxed structure and formation energy", "method": {"name": "r²SCAN+U (U = 3 eV on Cu)", "program": "dft", "known_error": "On oxides, oxysalts and halides of mono- and divalent Cu in our tests, each left out of the fit of its elements' energies, it missed measured formation enthalpies by 0.02 eV per atom on average. Its competing phases and elements may have used any of our builds. Put on one zero, their energies agreed within 0.13 meV per atom in nine of ten, but about one magnetic run in fifty ended in another state."}, "notes": ["The hull is built from a list of measured and predicted phases of these elements, in the same method. Most of those were relaxed by a learned potential and then loosely by DFT, which in a few left the potential's cell as it was.", "The energies of the metals with a U, and of O₂, F₂ and Cl₂, each have a shift that is fitted to measured formation enthalpies.", "A label such as Ba1 counts that element's sites, in the structure's order.", "The formation energy is relative to bcc Ba, hcp Y (ferromagnetic in r²SCAN, unlike the real metal; the moments lower that metal by about 40 meV per Y atom), Cu's fitted energy and F₂'s fitted energy.", "In our tests on five chlorides and bromides, the gap in r²SCAN with a U was up to 1.5 eV too narrow. We have tested no fluoride, whose gap may be several eV too narrow.", "r²SCAN+U can choose the wrong magnetic order, or give one to a crystal that really has none."], "caution": "Some of these results are doubtful; see the notes after them.", "structure": {"cell": {"a": 7.747, "c": 13.156}, "sites": [["Ba", "3a", -0.0024, 0.1346, 0], ["Ba", "3a", 0.5164, 0.1956, 0.7972], ["Y", "3a", 0.1998, 0.5539, 0.237], ["Cu", "3a", 0.0501, 0.3994, 0.7402], ["Cu", "3a", 0.3379, 0.2853, 0.5689], ["F", "3a", 0.0225, 0.2662, 0.313], ["F", "3a", -0.0261, 0.3746, 0.1295], ["F", "3a", 0.0837, 0.5117, 0.6044], ["F", "3a", 0.0806, 0.1608, 0.5163], ["F", "3a", 0.0755, 0.7802, 0.0424], ["F", "3a", 0.1266, 0.4745, 0.8909], ["F", "3a", 0.2494, 0.6368, 0.4129], ["F", "3a", 0.2901, 0.1589, 0.1365], ["F", "3a", 0.3776, 0.3401, 0.941], ["F", "3a", 0.4631, 0.374, 0.4313], ["F", "3a", 0.5912, 0.3636, 0.6182]], "relaxed_in": "r²SCAN+U (U = 3 eV on Cu)", "before_relaxation": {"source": "a calculated one from the Materials Project", "space_group": "P3_2", "cell": {"a": 7.837, "c": 14.048}, "sites": [["Ba", "3a", 0.0004, 0.1475, 0], ["Ba", "3a", 0.5349, 0.227, 0.8083], ["Y", "3a", 0.1872, 0.5203, 0.2603], ["Cu", "3a", 0.0867, 0.4423, 0.7582], ["Cu", "3a", 0.3284, 0.3098, 0.5869], ["F", "3a", 0.0026, 0.2436, 0.3366], ["F", "3a", 0.0026, 0.3663, 0.1415], ["F", "3a", 0.0261, 0.5855, 0.5919], ["F", "3a", 0.0599, 0.1783, 0.5465], ["F", "3a", 0.0886, 0.7544, 0.0496], ["F", "3a", 0.1631, 0.498, 0.9129], ["F", "3a", 0.29, 0.6109, 0.4151], ["F", "3a", 0.3021, 0.1178, 0.1233], ["F", "3a", 0.4088, 0.3624, 0.9606], ["F", "3a", 0.4349, 0.363, 0.455], ["F", "3a", 0.5878, 0.3872, 0.6301]]}}, "values": {"formation_energy_eV_per_atom": -3.386, "energy_above_hull_meV_per_atom": 50, "band_gap_eV": 3.32, "gap_is_direct": true, "least_direct_gap_eV": 3.32, "density_g_per_cm3": 5.1, "volume_Å3_per_atom": 14.25, "magnetic_order": "ferrimagnetic", "kind_of_order_is_decided_in_this_method": true, "net_moment_μB_per_formula_unit": 0.0, "dimensions_of_bonding": 3, "is_polar": true, "nearest_neighbours_Å": {"Cu–F": 1.86, "Y–F": 2.14, "Ba–F": 2.6}, "neighbours": {"Ba1": "10 F at 2.60 to 3.14 Å [2 more F at 3.42 to 3.51 Å]", "Ba2": "12 F at 2.61 to 3.21 Å", "Y": "7 F at 2.14 to 2.38 Å", "Cu1": "6 F (5 at 1.88 to 2.07 and 1 at 2.67 Å)", "Cu2": "7 F (4 at 1.86 to 2.08 and 3 at 2.35 to 2.68 Å)", "F1": "1 Y at 2.19 Å, 1 Cu at 2.35 Å and 2 Ba at 2.62 and 2.77 Å", "F2": "1 Y at 2.14 Å, 2 Ba at 2.60 and 2.80 Å and 1 Cu at 2.68 Å", "F3": "1 Cu at 1.95 Å, 1 Y at 2.21 Å and 1 Ba at 2.66 Å", "F4 and F8": "1 Cu at 1.86 to 2.06 Å and 3 Ba at 2.80 to 3.04 Å", "F5 and F10": "2 Cu at 1.88 to 2.08 Å (116 to 128° apart) and 2 Ba at 2.90 to 3.14 Å", "F6": "2 Cu at 2.07 and 2.47 Å, 1 Y at 2.15 Å and 1 Ba at 2.71 Å", "F7": "2 Y at 2.35 and 2.38 Å (165° apart), 1 Cu at 2.67 Å and 1 Ba at 3.14 Å", "F9": "1 Y at 2.21 Å and 3 Ba (1 at 2.67, 1 at 2.68 and 1 at 3.21 Å)", "F11": "1 Cu at 1.86 Å and 2 Ba at 2.61 and 2.74 Å"}, "shortest_distances_of_other_pairs_Å": {"Cu–Cu": 3.31, "Y–Cu": 3.44, "Ba–Cu": 3.52, "Ba–Y": 3.95}, "lowest_mixture_of_other_formulas": [{"formula": "Ba2Cu5F14", "space_group": "C2/c", "share_of_atoms": 0.525, "formation_energy_eV_per_atom": -2.567, "structure_is_from": "the Materials Project"}, {"formula": "Ba4Y3F17", "space_group": "P1", "share_of_atoms": 0.42, "formation_energy_eV_per_atom": -4.39, "structure_is_from": "the Materials Project"}, {"formula": "BaY2F8", "space_group": "C2/m", "share_of_atoms": 0.055, "formation_energy_eV_per_atom": -4.448, "structure_is_from": "the Materials Project"}], "energy_above_that_mixture_meV_per_atom": 50}, "notes_on_the_results": {"notes": ["DFT reaches this structure both by itself and after a learned potential has taken the relaxation's first steps. No distortion of lower symmetry was looked for, except any that an order of spins or orbitals brings, so the crystal may be unstable against one.", "The crystal's relaxation moved far from the starting structure.", "Through its 10 F, Ba1 shares faces with 1 Ba and 2 Cu, edges with 5 Ba, 1 Y and 2 Cu, and corners with 1 Ba, 2 Y and 2 Cu. Through its 12 F, Ba2 shares faces with 1 Ba, 1 Y and 2 Cu, edges with 5 Ba, 2 Y and 1 Cu, and corners with 1 Ba and 4 Cu. Through its 7 F, Y shares a face with 1 Ba, edges with 3 Ba and 3 Cu, and corners with 2 Ba, 2 Y and 1 Cu. Through its 6 F, Cu1 shares edges with 3 Ba, 2 Y and 1 Cu, and corners with 4 Ba and 1 Cu (Cu–F–Cu 128°). Through its 7 F, Cu2 shares faces with 4 Ba, edges with 1 Y and 1 Cu, and corners with 2 Ba, 1 Y and 1 Cu.", "Its opposed Cu moments are equal, as in an antiferromagnet, and it counts as ferrimagnetic only because no symmetry relates their sites.", "Occupations of the d shells' natural orbitals, out of 1 for each spin, with U = 3 eV on Cu: Cu1, majority 1.00 × 2, 0.99 × 3 and minority 1.00 × 2, 0.99 × 2, 0.21; Cu2, majority 1.00 × 3, 0.99 × 2 and minority 1.00 × 3, 0.99, 0.22.", "The electrons with a U may settle in several states, and this is the lowest that a search found in this cell.", "The band gap is direct, at L. Both edges of the gap belong to the spin of the negative moments."]}, "run_times": {"relaxation_and_ground_state": ["The learned potential PET-MAD, first guess at the structure, which DFT may not use (48 atoms): 18 s on 4 vCPUs (Intel Xeon).", "r²SCAN+U single point, 30 runs (spin-polarised): from 11 s (48 atoms, 9 k-points, light settings) to 5.5 min (96 atoms, 36 k-points) on 16 vCPUs, summing to 40 min.", "r²SCAN+U single point (48 atoms, 18 k-points, light settings): 60 s on 4 vCPUs (Intel Xeon).", "r²SCAN+U search for the lowest filling of the orbitals, 2 runs (48 atoms, 9 k-points, spin-polarised, light settings): 51 s to 2.2 min each on 16 vCPUs (Intel Xeon).", "r²SCAN+U search for the lowest filling of the orbitals (48 atoms, 4 k-points, spin-polarised, light settings): 2.7 min on 4 vCPUs (Intel Xeon).", "r²SCAN+U relaxation, 3 runs (48 atoms, spin-polarised): from 27 s (12 k-points, 2 steps) to 1.9 min (18 k-points, 12 steps) on 16 vCPUs, summing to 3.1 min.", "r²SCAN+U single point with band energies, 2 runs (48 atoms, 72 k-points, spin-polarised): 75 s (bands at 37 k-points) and 76 s (bands at 39 k-points) on 16 vCPUs (AMD EPYC).", "Together these used 13 vCPU-hours."]}}